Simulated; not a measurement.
{"formula": "TaMoO4", "space_group": "Cmmm", "property": "phonon spectrum", "method": {"name": "harmonic phonons by finite displacements in r²SCAN+U", "program": "Our DFT code for the forces and phonopy 4.13 for the interpolation, with our own scripts for the force constants and sums", "known_error": "In our tests of r²SCAN, 11 of 136 crystals with a measured structure had an imaginary mode, and in 7 crystals whose lowest mode was at 20i to 73i cm⁻¹, VASP's lay within 9 cm⁻¹ of it."}, "notes": ["The force constants are from frozen waves at 8 distinct wavevectors, on a superlattice that is at least 11 Å across.", "The LO–TO splitting is from Born charges and ε∞ found by perturbation theory in our DFT code with PBEsol+U, on the crystal as relaxed in PBEsol+U, with a U of 4.38 eV on Mo, so the longitudinal modes and the highest frequency are less sure than the rest.", "The zone's boundary is listed only where a wave doubles the cell.", "A negative frequency is an imaginary one.", "Wavevectors q are in the reciprocal axes of the conventional cell.", "The values leave out spin–orbit coupling.", "The remaining notes are on the crystal's structure and ground state.", "The gap in r²SCAN+U may be too narrow, but a U on Mo or W can also open a gap in a crystal that is really a metal.", "r²SCAN+U can choose the wrong magnetic order, or give one to a crystal that really has none."], "caution": "Some of these results are doubtful; see the notes after them.", "structure": {"cell": {"a": 6.749, "b": 6.831, "c": 3.122}, "sites": [["Ta", "2a", 0, 0, 0], ["Mo", "2c", 0.5, 0, 0.5], ["O", "4g", 0.2895, 0, 0], ["O", "4j", 0, 0.1863, 0.5]], "relaxed_in": "r²SCAN+U (U = 2.7 eV on Mo)", "starting_structure": "a calculated one from the Alexandria database"}, "values": {"has_imaginary_modes": true, "most_imaginary_frequency_cm-1": -51, "most_imaginary_at": "q = (1, 0, 0)", "highest_frequency_cm-1": 814, "optical_frequencies_at_gamma_cm-1": [-49, 132, 242, 285, 287, 299, 305, 395, 434, 450, 476, 493, 548, 683, 807], "frequencies_at_zone_boundary_cm-1": {"q = (1, 0, 0)": [-51, 73, 79, 112, 199, 202, 250, 273, 339, 352, 371, 429, 468, 477, 498, 544, 760, 812], "q = (1/2, 1/2, 0)": [-29, 135, 137, 155, 157, 238, 251, 256, 270, 366, 396, 454, 460, 502, 545, 649, 765, 807], "q = (1, 0, 1/2)": [-26, 120, 155, 184, 221, 262, 277, 280, 285, 310, 421, 476, 486, 526, 531, 594, 687, 757], "q = (0, 0, 1/2)": [20, 170, 188, 189, 210, 266, 280, 291, 298, 314, 377, 466, 518, 527, 545, 595, 685, 759], "q = (1/2, 1/2, 1/2)": [25, 122, 166, 187, 220, 259, 292, 293, 303, 316, 410, 416, 524, 525, 568, 616, 631, 762]}, "dispersion_cm-1": {"(ζ, 0, 0)": {"ζ = 0": [-49, 0, 0, 0, 132, 242, 285, 288, 299, 380, 395, 434, 450, 476, 493, 683, 796, 807], "ζ = 1/4*": [32, 43, 72, 94, 142, 250, 266, 272, 288, 380, 393, 438, 457, 480, 495, 678, 798, 811], "ζ = 1/2*": [52, 68, 130, 153, 167, 238, 241, 251, 280, 381, 388, 450, 467, 475, 497, 649, 790, 814], "ζ = 3/4*": [15, 74, 123, 125, 187, 222, 242, 257, 310, 373, 379, 442, 469, 473, 498, 583, 770, 813], "ζ = 1": [-51, 73, 79, 112, 199, 202, 250, 273, 339, 352, 371, 429, 468, 477, 498, 544, 760, 812]}, "(0, ζ, 0)": {"ζ = 0": [-49, 0, 0, 0, 132, 242, 285, 287, 305, 316, 395, 434, 476, 493, 548, 661, 683, 807], "ζ = 1/4*": [-66, 33, 59, 78, 147, 227, 282, 286, 312, 320, 396, 422, 477, 500, 545, 651, 694, 810], "ζ = 1/2*": [-85, 58, 100, 135, 176, 188, 269, 282, 325, 334, 394, 418, 480, 504, 541, 597, 728, 814], "ζ = 3/4*": [-70, 73, 112, 113, 188, 196, 256, 277, 334, 348, 381, 422, 479, 501, 512, 542, 753, 813], "ζ = 1": [-51, 73, 79, 112, 199, 202, 250, 273, 339, 352, 371, 429, 468, 477, 498, 544, 760, 812]}, "(0, 0, ζ)": {"ζ = 0": [0, 0, 0, 132, 137, 242, 287, 299, 305, 395, 431, 450, 476, 493, 548, 629, 683, 807], "ζ = 1/8*": [31, 52, 97, 152, 161, 233, 276, 293, 309, 389, 453, 456, 459, 476, 564, 629, 679, 801], "ζ = 1/4*": [51, 98, 178, 200, 206, 213, 249, 274, 312, 371, 422, 444, 486, 490, 584, 611, 676, 789], "ζ = 3/8*": [52, 139, 181, 217, 239, 241, 252, 260, 304, 343, 387, 455, 506, 516, 573, 594, 680, 772], "ζ = 1/2": [20, 170, 188, 189, 210, 266, 280, 291, 298, 314, 377, 466, 518, 527, 545, 595, 685, 759]}}, "density_of_states": {"bin_width_cm-1": 50, "percent_of_modes": [2, 5, 7, 10, 10, 11, 7, 6, 8, 8, 7, 5, 3, 3, 2, 5, 1], "percent_imaginary": 0.5}, "mean_frequency_cm-1": null, "zero_point_energy_meV_per_atom": null, "vibrational_entropy_J_per_K_mol_atoms": null, "isochoric_heat_capacity_J_per_K_mol_atoms": null}, "ground_state": {"method": "r²SCAN+U", "program": "our DFT code", "energy_above_hull_meV_per_atom": 30, "magnetic_order": "antiferromagnetic"}, "notes_on_the_results": {"notes": ["There are imaginary modes at 4 of the 8 wavevectors that were calculated. The lowest calculated mode is 51i cm⁻¹ at the zone-boundary point q = (1, 0, 0). It has 89% of its kinetic energy on Ta, and moves the atoms mostly along c. Ta moves furthest. So the crystal would distort at 0 K, unless zero-point motion prevents it. Heat can make such a structure stable, which harmonic phonons can't show. The interpolation between the waves goes down to 85i cm⁻¹, which may be its own error.", "The optical frequencies at Γ are without the shift of the longitudinal modes, which takes none above the highest.", "The sums over the modes don't count as values, since they need every mode to be real. With every imaginary mode, which is 0.5% of all, taken as a real one of the same size, the sums over the zone give a mean frequency of 367 cm⁻¹, a zero-point energy of 68.3 meV per atom, and at 298 K an entropy of 19.1 and a heat capacity of 18.8 J/(K·mol of atoms).", "The forces are those of its calculated antiferromagnetic order at 0 K.", "The dispersion's lines are in the reciprocal axes of the conventional cell, and run from Γ up to the wave that doubles the primitive cell. A point with * is interpolated, which is least sure for the lowest branches, and can make a real mode imaginary. At ζ = 0 the longitudinal modes have their shift for that direction. A mode with * that lies below the lowest calculated one may be the interpolation's own error. Here the interpolation may well make the lowest modes too soft.", "The remaining notes are on the crystal's structure and ground state.", "The crystal lies 30 meV per atom above another structure of this formula, one from our own calculations in space group P-42_1m.", "A U works against bonds between atoms of Mo or W, and favours moments in their place. In this crystal, atoms of Mo or W have moments, and their polyhedra share edges or faces. Not all such neighbours really bond. But if these do, their moments, their couplings and the gap may be false, and a form with shorter bonds may be more stable. An oxide may also seem much more stable than it is: of 36 with such moments, the U lowered the energy above the hull in 28, and by over 100 meV per atom in 11."]}, "run_times": {"this_property": ["Our DFT code, r²SCAN+U single point (12 atoms, 216 k-points, spin-polarised): 53 s on 4 vCPUs (Intel Xeon).", "Our DFT code, r²SCAN+U single point, 43 runs (spin-polarised): from 17 s (12 atoms, 216 k-points) to 1.9 min (48 atoms, 54 k-points) on 16 vCPUs, summing to 40 min.", "Our DFT code, PBEsol+U single point, 2 runs (12 atoms, spin-polarised): 11 s (72 k-points) and 13 s (256 k-points) on 4 vCPUs (Intel Xeon Platinum 8488C).", "Our DFT code, PBEsol+U relaxation (12 atoms, 72 k-points, spin-polarised, 6 steps): 18 s on 4 vCPUs (AMD EPYC).", "Our DFT code, PBEsol+U single point with band energies, 2 runs (12 atoms, 256 k-points, spin-polarised): 18 s (bands at 23 k-points) and 79 s (bands at 92 k-points) on 4 vCPUs.", "Our DFT code, PBEsol+U DFPT permittivity and Born charges with their ground state (12 atoms, 150 k-points, 600-point k-mesh for the field's response in a reduced basis, 1,440-point k-mesh for the sum of the electric susceptibility, spin-polarised): 3.1 min on 16 vCPUs (AMD EPYC).", "phonopy, phonon spectrum and thermal properties from given force constants (6 atoms): 2 s on 4 vCPUs (Intel Xeon).", "phonopy, phonon density of states from given force constants (6 atoms): 2 s on 4 vCPUs (Intel Xeon).", "phonopy, phonon dispersion from given force constants (6 atoms): 1 s on 4 vCPUs (Intel Xeon).", "Together these used 12 vCPU-hours."]}}